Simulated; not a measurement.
{"formula": "MnRuRh4", "space_group": "P4/mmm", "property": "orbital make-up of the electronic states", "method": {"name": "r²SCAN, with Löwdin's projections of the states", "program": "our DFT code", "known_error": "In our tests on 61 crystals, our DFT code and VASP agreed within 0.05 eV on a centre and 1 point on a share nine times in ten, but another choice of orbitals often changes a share by 10 to 60% of itself, and typically moves a centre by 0.1 eV, or by 0.3 for an early metal's d and 0.7 for a metal's p."}, "notes": ["Our DFT code projects the states on free atoms' orbitals, made orthogonal by Löwdin's method, and our own script averages over energy, so counts and shares are approximate.", "A shell's centre is the mean energy of the middle 80% of its filled states, over all its element's atoms, and its marks are the means around their 10% and 90% points. Its count includes its share of the bonds, so a formally empty shell has one too.", "Energies are from the Fermi level, and states are counted down to −12 eV. A shell may have gaps between its marks, so its centre is a mean and needn't be a level. Weight in a distant band can pull a mark far out, and the centre too.", "Densities of states are of both spins, and are converged to about 5%, except beside narrow peaks and in dips. Those at the Fermi level are averaged over about 0.1 eV, so beside a steep edge they take in its tail.", "The rest of the states lies in shells that aren't named, such as most elements' outer s, or in no orbital, as between the atoms. Most metals' empty p shells aren't projected on, so their neighbours' counts and shares take in part of that weight.", "The remaining notes are on the crystal's structure and ground state.", "r²SCAN can give a metal moments that are too large, or that the real one lacks, and can choose the wrong order."], "structure": {"cell": {"a": 2.694, "c": 11.24}, "sites": [["Mn", "1a", 0, 0, 0], ["Ru", "1d", 0.5, 0.5, 0.5], ["Rh", "2g", 0, 0, 0.3346], ["Rh", "2h", 0.5, 0.5, 0.1614]], "relaxed_in": "r²SCAN", "starting_structure": "a calculated one from the Alexandria database"}, "values": {"filled_shells": {"Mn 3d": {"electrons_per_atom": 5.5, "centre_eV": -3.03, "lower_mark_eV": -4.8, "upper_mark_eV": -1.0}, "Ru 4d": {"electrons_per_atom": 7.1, "centre_eV": -3.18, "lower_mark_eV": -5.6, "upper_mark_eV": -0.7}, "Rh 4d": {"electrons_per_atom": 8.2, "centre_eV": -2.99, "lower_mark_eV": -5.3, "upper_mark_eV": -0.7}}, "states_at_the_fermi_level_per_eV_per_atom": 1.03, "mean_states_per_eV_per_atom_in_ranges_from_the_fermi_level": {"−1.5 to 0 eV": 1.21, "−0.3 to 0 eV": 1.0, "0 to 0.3 eV": 0.98, "0 to 1.5 eV": 0.95}, "shares_at_the_fermi_level_percent": {"Rh 4d": 68, "Ru 4d": 16, "Mn 3d": 9, "the rest": 7}, "states_at_the_fermi_level_per_eV_per_atom_of_its_element": {"Mn 3d": 0.54, "Ru 4d": 0.99, "Rh 4d": 1.06}}, "ground_state": {"method": "r²SCAN", "program": "our DFT code", "energy_above_hull_meV_per_atom": 33, "magnetic_order": "antiferromagnetic"}, "notes_on_the_results": {"notes": ["Within 1.5 eV of the Fermi level the density of states, per eV and atom and averaged over about 0.1 eV, is highest (1.37) at −0.80 eV. Within 1.5 eV of the Fermi level it is lowest (0.49) at +1.40 eV."]}, "run_times": {"this_property": ["Our DFT code, r²SCAN single point with density of states (24 atoms, 9×9×9 k-mesh, 17×17×17 k-mesh for the density of states, spin-polarised): 7.0 min on 16 vCPUs (Intel Xeon)."]}}